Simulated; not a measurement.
{"step": "Si3H8* → SiH3SiH2* + SiH3*", "covered_by": "Br*, 12 in the cell, or 7.9 a nm²", "face": "TaSi₂(10-12)", "about": "Part of a network of reactions for the thermal atomic layer deposition of TaSi2 on itself. The slab was cut from the crystal at rev-vdW-DF2's lattice (a = 4.800, c = 6.586 Å), and is 7.6 Å thick, with its lowest 52% of atoms held and Si outermost. In rev-vdW-DF2 it had the lowest surface energy of 24 endings of 6 low-index faces that aren't polar, each in its smallest cell, at chemical potentials midway between those of the film's equilibria with its two neighbouring solids. In rev-vdW-DF2's tests of this slab with Cl, CO and an adatom, a finer k-mesh than the energies' moved an energy of adsorption by up to 0.009 eV (0.6%), a wider cell (where the site was the same) by 0.01 eV (0.7%), and more held layers by 0.06 eV (3.8%), where the percentages are of those energies' mean size.", "method": "Plane-wave PAW DFT in our DFT code. rev-vdW-DF2 made the structures and vibrations, from starts that learned potentials proposed, and r²SCAN+rVV10, optB88-vdW and RPBE are single points on those structures. optB88-vdW is close kin to rev-vdW-DF2, so their agreement shows little. RPBE has no dispersion, so it binds large fragments too weakly, to the slab and to each other. A star marks what is adsorbed. Energies are electronic, with no zero-point energy unless they say so. PET-MAD ran with D3 dispersion. The slab is Ta27Si60, with its lowest 45 atoms held, in a cell of 1.53 nm² by 27.5 Å, with a dipole correction. Its k-mesh is 2×2 shifted for structures and 3×3 shifted for energies, which are extrapolated from a Gaussian smearing of 0.2 eV. Each energy had a search for lower electronic states. rev-vdW-DF2's also tested for a magnet, and the other methods have spin only where it found one. In a bond or a structure the slab's atoms are marked (s) and the layer's (l), and z is from the slab's highest atom under the layer alone. Atoms count as bonded within 1.22 times the sum of their covalent radii plus 0.1 Å, and hollows of different stacking aren't told apart. Wavenumbers are with the slab held still, so by the reduced mass the stretch of a bond to one of its atoms is too low, by up to about half where that atom is much the lighter. The layer is held still too, so the stretch of a heavy atom's bond to one of its light atoms can be several times too low. The layer's copies are spectators, and whatever the equation names is added to them. Every structure has that same count, which stay whole on the slab but are arranged anew, and its energy is taken against the layer alone, as its own search arranged it, which needn't be the lowest way. What is added can squeeze the spectators into the rest of a small cell, which can cost more than on a wide face at this coverage. Only a metal atom that is added, bare or in a complex, may bond to spectators, and not if one of its ligands is their like. Any other bond to one counts as another species, and so as another step. Whether such a layer would form, or last at a process's temperature, isn't tested here. Each reactant and product is at its lowest found, in a cell of its own with the whole layer. But Si3H8* was sought by landing the free molecule, so a lower form may lie behind a barrier. A path may pass through such a form, and the values still count from the given one.", "the_layer_alone_in_rev-vdW-DF2": {"copies_by_their_bonds": {"Br to 1 Si and 1 Ta": 6, "Br to 1 Si": 5, "Br to 1 Ta": 1}, "it_rebuilds_the_face": "It moves atoms of the slab by up to about 1.4 Å."}, "search": "The learned potential PET-MAD began 18 scans and 40 guesses with the bonds half made, tried tops in 80 further arrangements of the spectators, and refined the lowest. DFT tried 1 of its lowest paths, and a lower one may exist. Moves between sites, of the spectators too, are taken to be faster than the step.", "known_errors": ["Against 15 barriers of small molecules on Ru, Rh, Ir and NiAl, derived from measurements (three are those of functionals that match molecular beams, one of them RPBE), the mean absolute error was 0.41 eV (46% of the mean size) in rev-vdW-DF2, 0.50 (55%) in r²SCAN+rVV10, 0.35 (39%) in optB88-vdW and 0.16 (18%) in RPBE. On average rev-vdW-DF2 put the 7 from the gas 0.56 eV (77%) too low, the 5 splittings on the surface 0.29 eV (31%) too low and the 3 recombinations 0.28 eV (22%) too high. In rev-vdW-DF2, 29 differences between them of over 0.2 eV (0.87 on average) were 58% off, and 86% had the right sign. So rev-vdW-DF2 missed our pass mark (0.2 eV and 25%, with differences under 50% off and 85% right in sign). RPBE met it. Trends between faces are barely tested. No measured case had a halogen, a precursor or a large ligand, or was on Mo or a silicide.", "That check is of clean faces. Among spectators only two values were checked, water's binding among O on Ru and CO's barrier to burning among O on Rh (with 0.44 of a layer, against the measured 0.5), and the mean absolute error was 0.18 eV (20% of the mean size) in rev-vdW-DF2, 0.33 (37%) in r²SCAN+rVV10, 0.18 (21%) in optB88-vdW and 0.27 (30%) in RPBE. These are too few for a pass.", "A lower arrangement may exist. A fragment that is no step's reactant has seldom had such a start.", "It found one for 1 of the 2 that had none.", "In 14 random cases with no spin in the narrower cells, VASP's r²SCAN+rVV10 gave the saddles' heights over their two ends within 0.008 eV of this program's on average (1.0% of their mean size), and 0.04 eV at worst."], "outcome": "On the lowest proposed path DFT couldn't converge this step's saddle, so the barrier is only an estimate, which may be too high or too low. The top is no stationary point: DFT relaxed it with its reacting coordinates held where PET-MAD's path was highest, and with springs on any other bond within the adsorbate that was about to part. ", "reaction_energy_eV": {"covered": {"r²SCAN+rVV10": 1.53, "optB88-vdW": 1.53, "RPBE": 2.61, "signs": "agree"}, "clean": {"rev-vdW-DF2": -1.3, "r²SCAN+rVV10": -1.5, "optB88-vdW": -1.01, "RPBE": -0.95}}, "in_rev-vdW-DF2": {"apart": {"Si3H8*": "it lies clear of the slab", "SiH3SiH2*": "Si to 1 Si", "SiH3*": "Si to 1 Si"}, "at_the_top": {"bonds_to_the_slab_Å": {"Si5–Si(s)": [2.72], "Si8–Si(s)": [2.41]}, "own_bonds_Å": {"Si1–H2": 1.49, "Si1–H3": 1.49, "Si1–H4": 1.5, "Si1–Si5": 2.37, "Si5–H6": 1.48, "Si5–H7": 1.49, "Si8–H9": 1.48, "Si8–H10": 1.49, "Si8–H11": 1.5}, "bader_charge_e": 0.23, "bader_charges_e": {"Si1": 1.99, "Si5": 1.27, "Si8": 2.05}, "work_function_eV": {"the_layer_alone": 5.26, "with_it": 5.16}, "wavenumbers_cm-1": "63 89 107 124 140 152 161 178 254 341 394 403 441 461 504 523 606 704 812 839 872 896 911 916 936 2117 2136 2142 2153 2168 2176 2195 2212", "to_the_nearest_spectators_Å": ["H6–Br(l) 2.53", "H7–Br(l) 2.77", "Si5–Br(l) 3.22"]}}, "notes": ["Si3H8* is bound differently on the clean face (Si to 1 Si and 2 Ta; H to 1 Ta (×2)), so the two faces' values are of unlike states.", "On the clean face, the Si–Si distance is already 3.20 Å in the minimum before the saddle, which is past what counts as a bond. ", "Where a top lies below the reactants or the products, the barrier is only the rise to the higher of those.", "In RPBE the reactant lies above the free molecule at this structure, so barriers and rates from that state mean little there."], "doubts": ["Some of these results are doubtful; see the notes after them."], "notes_on_the_results": {"doubts": ["Si3H8*, with the layer, moves an atom of the slab by about 1.37 Å, so it doesn't simply lie on the face as that was cut.", "In rev-vdW-DF2 3 of 6 starts of Si3H8* didn't stay as they were. The lowest of those moved an atom of the surface by 2.1 Å, 0.84 eV above the given state.", "On PET-MAD 35 of 112 starts of Si3H8* broke up, so it may split where it reaches the slab, as most of those starts put it in a ready hole in the layer. Its state is only the lowest that stayed whole.", "In rev-vdW-DF2 3 of 4 starts of Si3H8* on the clean face didn't stay as they were. The lowest of those became SiH3SiH2* + SiH2* + H*, 0.81 eV below the given state, which may be short-lived.", "On PET-MAD 12 of 48 starts of Si3H8* on the clean face broke up, so it may split as it lands. Its state is only the lowest that stayed whole.", "In rev-vdW-DF2 2 of 4 starts of SiH3SiH2* didn't stay as they were. The lowest of those moved an atom of the surface by 2.0 Å, 0.64 eV below the given state, which may be short-lived.", "In rev-vdW-DF2 3 of 4 starts of SiH3* didn't stay as they were. The lowest of those moved an atom of the surface by 2.0 Å, 0.61 eV below the given state, which may be short-lived."]}, "run_times": ["a search for a fragment's layers with the learned potential PET-MAD (109 atoms): 3,110 s on 16 vCPUs (AMD EPYC).", "anneals by molecular dynamics, and relaxations with a learned potential, and not DFT (99 atoms): 97 s on one shared H100.", "relaxations with a learned potential, and not DFT (99 atoms): 2 s on one shared H100.", "rev-vdW-DF2 relaxation of a slab in our DFT code, 5 runs (99 atoms): 123 to 184 s each on 16 vCPUs (AMD EPYC, Intel Xeon).", "rev-vdW-DF2 single point on a slab in our DFT code, with a search for lower electronic states, 4 runs (99 to 110 atoms): 35 to 465 s each on 16 vCPUs (AMD EPYC).", "a search for a fragment's poses with the learned potential PET-MAD (98 atoms): 548 s on 16 vCPUs (AMD EPYC).", "a search for a step's saddles with the learned potential PET-MAD, 2 runs (98 to 110 atoms): 1,046 to 2,004 s each on 16 vCPUs (AMD EPYC, Intel Xeon).", "a search for a fragment's poses among spectators with the learned potential PET-MAD (110 atoms): 2,400 s on 16 vCPUs (Intel Xeon).", "rev-vdW-DF2 search for a saddle and its ends in our DFT code, with the learned potential PET-MAD choosing the steps (110 atoms): 4,963 s on 16 vCPUs (AMD EPYC).", "r²SCAN+rVV10 single point on a slab in our DFT code, with a search for lower electronic states, 2 runs (99 to 110 atoms): 201 to 790 s each on 16 vCPUs (AMD EPYC, Intel Xeon).", "optB88-vdW single point on a slab in our DFT code, with a search for lower electronic states, 2 runs (99 to 110 atoms): 145 to 230 s each on 16 vCPUs (Intel Xeon).", "RPBE single point on a slab in our DFT code, with a search for lower electronic states, 2 runs (99 to 110 atoms): 66 to 72 s each on 16 vCPUs (AMD EPYC).", "rev-vdW-DF2 force constants of an adsorbate by finite differences in our DFT code, 2 runs (110 atoms): 1,406 to 1,443 s each on 16 vCPUs (Intel Xeon)."]}